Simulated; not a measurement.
{"material": "amorphous SiO₂/largely crystalline HfO₂ with an oxide layer of 75% Al and 25% Ce", "family": "dipole layers between amorphous silica and largely crystalline hafnia", "design": {"dopant": "Al", "codopant": "Ce", "share": 25}, "added_cations_1e14_per_cm2": {"Al": 5.44, "Ce": 1.81}, "method": "Learned potentials made this structure. NEP89 quenched the two films, and PET-MAD relaxed them, and then, with every mass set to 25 u, melted the middle of the stack at 5000 K, held it at 3200 K for 4.5 ps, cooled it to 1400 K in 9 ps and then to 100 K, and relaxed it. r²SCAN at 500 eV (PAW, Γ point, dipole correction) then relaxed it for up to 12 steps, towards 0.12 eV/Å. Atoms tagged 0 stayed where the potentials put them, and those tagged 2 moved as one body. The undoped stacks' and crystalline oxides' values were calculated beforehand in the DFT code, with the same PAW files. A threshold shift is the vacuum step of a blank, which is the same stack with a layer of HfO₂, less this stack's.", "check_against_measurements": "This method missed its check: for six elements, differences between mean shifts were 0.32 V off, where 0.25 was allowed and predicting no change gives 0.44. That supports a large change's direction, and not its size. The other quantities are unchecked. Measured with Al alone, in other stacks: +40 mV for each 10¹⁴/cm² (Suarez-Segovia et al., IEEE Electron Device Letters), and +0.12 V for 0.56 nm of its oxide (Zheng et al., IEEE Transactions on Electron Devices, 2022). No measured shift was compared for Ce.", "limits": "There is no silicon channel, gate metal or fixed charge, and the layer was put at the interface by hand. The potentials have no explicit long-range electrostatics. PET-MAD's energies favour large dipoles more than r²SCAN's do, so it probably exaggerates differences between layers. The slab's free faces can set its gap. The melt's height is fixed by an assumed volume for each oxide, which the added thickness mostly repeats.", "note": "This is one small glass. Its step scatters from glass to glass by 0.6 to 1.2 V, depending on the layer, so only the mean of many is a prediction. A state's shares are as the DFT code divides it among the atoms, and another division would give other shares.", "zero_of_the_shifts": "The blank only adds HfO₂ to HfO₂, which should shift nothing, yet its vacuum step lies 0.26 ± 0.05 V from that of the stack with no layer, for an unknown cause. So the zero of these shifts is unsure by about that much, and those from the blank were mostly more negative than the measured ones. This layer's mean shift is negative from the blank and positive from the stack with no layer, so the calculation doesn't show which way it moves a threshold.", "threshold_shift_of_all_cells_V": {"mean": -0.021, "standard_error": 0.073, "cells": 122, "mean_from_the_stack_with_no_layer": 0.248}, "r2SCAN": {"vacuum_step_hafnia_less_silica_eV": -2.054, "slab_gap_eV": 1.419, "highest_filled_state_shares": {"O": 0.95, "Si": 0.02, "Hf": 0.0, "Al": 0.02, "Ce": 0.0}, "lowest_empty_state_shares": {"O": 0.03, "Si": 0.0, "Hf": 0.0, "Al": 0.0, "Ce": 0.97}, "threshold_shift_V": 0.759, "largest_force_left_eV_per_angstrom": 0.117, "dopants": {"Al": {"effective_coordination_number": 4.02, "oxygen_bond_angstrom": 1.775, "share_of_its_oxygens_on_Si": 0.44, "share_of_its_oxygens_on_Hf": 0.39}, "Ce": {"effective_coordination_number": 3.96, "oxygen_bond_angstrom": 2.158, "share_of_its_oxygens_on_Si": 0.56, "share_of_its_oxygens_on_Hf": 0.56}}, "Si_O_Si_bridges": 41, "oxygens_on_one_Si": 14, "O_O_bonds": 0}, "structure_from_the_learned_potentials": {"cell_angstrom": [10.5, 10.5, 29.0], "elements": "O O Si O O O O Si O O O Si O O O Si O Si Si O O O O O O O Si O Si Si O O O Si O O Si O Si O Si O O O O Si O O Si O Si O O O O Si O O Si O O Si Si O O Si Si O Si Si O O O O Hf O O O O O O O O O Hf Hf O Hf Hf O O Hf O Hf O O O Hf O Hf Hf O O O O O O Hf Hf O O O Hf Hf O O Hf O Hf O O Hf O O O Hf O O O O Hf Hf O Hf O O O Hf O O O O Hf Hf O Al O O Al Ce O O O Al Al O O O O Ce Al Al O O O", "tags": "100010011000011001001011001001101010111110011001111100111000010011110011221211122212221211122112112121212221221112121211222212211112221121112121111111111111111111111", "positions_angstrom": [[6.366, 9.22, 9.972], [10.329, 9.98, 5.575], [3.38, 1.358, 6.278], [6.757, 5.049, 8.472], [0.731, 9.38, 10.058], [6.169, 8.656, 5.775], [4.841, 9.188, 7.957], [3.538, 9.177, 12.001], [6.714, 5.316, 14.708], [3.032, 5.545, 5.35], [8.821, 7.913, 5.651], [7.364, 7.682, 6.318], [7.902, 3.769, 6.503], [8.268, 7.616, 10.51], [2.784, 2.441, 10.216], [0.332, 0.782, 6.394], [10.494, 8.426, 7.683], [4.056, 2.147, 9.28], [10.331, 9.633, 8.773], [9.469, 2.91, 8.499], [8.777, 4.323, 10.48], [4.723, 3.605, 9.099], [4.426, 5.976, 10.04], [5.022, 0.926, 9.742], [10.488, 4.592, 6.795], [1.016, 7.548, 5.384], [9.441, 2.899, 10.114], [3.54, 8.05, 6.012], [9.413, 3.357, 6.939], [7.825, 4.734, 11.685], [8.606, 1.736, 10.847], [0.295, 0.471, 7.997], [0.381, 2.797, 10.84], [10.304, 8.426, 6.053], [3.783, 7.615, 12.474], [1.853, 0.997, 5.958], [0.513, 9.278, 11.666], [8.443, 5.999, 12.432], [1.714, 3.632, 10.516], [7.58, 3.626, 12.816], [1.736, 9.896, 16.102], [9.912, 2.078, 6.071], [6.963, 6.157, 6.015], [6.299, 4.869, 11.061], [1.181, 4.635, 9.328], [3.625, 4.202, 6.116], [1.872, 6.428, 7.516], [10.416, 7.804, 12.024], [7.698, 8.578, 9.352], [3.748, 9.243, 10.384], [5.55, 4.922, 9.576], [1.312, 8.32, 15.936], [3.558, 1.579, 7.885], [3.666, 2.724, 5.427], [2.344, 4.538, 11.702], [4.954, 9.8, 9.474], [4.948, 0.993, 15.097], [4.324, 0.111, 5.811], [2.386, 6.914, 6.032], [5.187, 4.408, 6.484], [7.48, 7.823, 7.918], [8.804, 7.528, 12.063], [4.714, 9.126, 6.356], [2.556, 3.998, 7.34], [1.581, 7.293, 18.319], [8.846, 1.09, 12.341], [6.711, 3.78, 14.163], [9.718, 1.956, 13.405], [6.7, 4.818, 6.861], [1.29, 4.928, 7.751], [9.866, 10.317, 12.107], [8.762, 9.774, 9.115], [6.344, 5.704, 23.586], [1.094, 8.458, 21.825], [6.408, 3.028, 18.304], [1.086, 5.731, 21.634], [7.612, 1.48, 17.634], [2.902, 2.918, 16.025], [7.253, 2.661, 15.166], [4.598, 8.46, 21.813], [4.597, 0.485, 21.628], [6.345, 0.454, 23.581], [6.463, 9.623, 14.968], [2.842, 5.706, 23.579], [9.847, 9.578, 22.123], [8.093, 1.741, 23.218], [2.832, 4.87, 19.953], [8.093, 6.99, 23.215], [3.102, 7.495, 16.904], [4.323, 2.391, 18.686], [1.007, 4.63, 17.837], [4.594, 1.743, 23.212], [4.593, 3.209, 21.823], [4.712, 0.584, 19.515], [6.194, 4.454, 19.861], [9.844, 8.143, 23.65], [6.489, 1.704, 19.825], [8.07, 0.372, 19.435], [6.342, 8.146, 23.637], [4.684, 6.002, 19.58], [4.594, 6.995, 23.207], [9.01, 0.128, 15.298], [6.342, 2.895, 23.647], [1.388, 0.459, 14.988], [1.09, 3.206, 21.822], [9.841, 5.701, 23.586], [8.1, 8.455, 21.825], [6.2, 8.338, 18.395], [9.84, 4.325, 22.115], [9.841, 2.893, 23.643], [8.18, 4.084, 18.109], [9.876, 4.481, 19.979], [7.954, 5.698, 19.445], [2.841, 4.326, 22.115], [6.475, 7.065, 20.03], [2.848, 8.145, 23.636], [2.9, 3.593, 17.818], [9.848, 0.453, 23.594], [0.995, 0.509, 19.461], [6.654, 6.273, 17.792], [2.842, 2.894, 23.642], [2.847, 9.578, 22.111], [8.1, 0.479, 21.637], [4.595, 5.73, 21.63], [4.202, 7.789, 18.855], [1.092, 1.742, 23.214], [2.849, 0.454, 23.579], [5.358, 10.254, 17.791], [0.968, 10.251, 17.539], [6.282, 9.717, 20.04], [10.072, 3.186, 18.133], [6.344, 4.327, 22.117], [8.091, 3.202, 21.823], [1.091, 6.992, 23.214], [9.912, 9.747, 19.949], [9.9, 2.319, 16.267], [8.092, 5.73, 21.633], [0.95, 5.818, 19.48], [5.351, 3.7, 16.651], [2.853, 10.266, 19.901], [1.09, 0.483, 21.633], [5.246, 7.974, 16.532], [6.351, 9.578, 22.112], [5.476, 5.831, 16.148], [1.506, 2.298, 18.655], [5.897, 0.243, 13.666], [8.007, 9.281, 18.142], [3.315, 9.588, 16.33], [8.249, 1.578, 16.025], [9.976, 8.33, 17.476], [8.123, 8.457, 13.154], [3.896, 5.503, 17.732], [4.582, 10.123, 12.741], [5.07, 9.907, 16.076], [8.14, 9.098, 14.756], [9.671, 1.672, 19.371], [5.086, 3.53, 13.894], [3.69, 6.325, 15.364], [8.814, 7.934, 15.896], [4.044, 5.638, 12.203], [4.482, 2.668, 15.342], [10.401, 1.284, 14.827], [7.378, 0.706, 12.899], [1.971, 9.51, 12.32], [9.576, 6.812, 19.041]]}, "structure_after_r2SCAN": {"cell_angstrom": [10.5, 10.5, 29.0], "elements": "O O Si O O O O Si O O O Si O O O Si O Si Si O O O O O O O Si O Si Si O O O Si O O Si O Si O Si O O O O Si O O Si O Si O O O O Si O O Si O O Si Si O O Si Si O Si Si O O O O Hf O O O O O O O O O Hf Hf O Hf Hf O O Hf O Hf O O O Hf O Hf Hf O O O O O O Hf Hf O O O Hf Hf O O Hf O Hf O O Hf O O O Hf O O O O Hf Hf O Hf O O O Hf O O O O Hf Hf O Al O O Al Ce O O O Al Al O O O O Ce Al Al O O O", "tags": "100010011000011001001011001001101010111110011001111100111000010011110011221211122212221211122112112121212221221112121211222212211112221121112121111111111111111111111", "positions_angstrom": [[6.351, 9.186, 9.984], [10.329, 9.98, 5.575], [3.38, 1.358, 6.278], [6.757, 5.049, 8.472], [0.714, 9.335, 10.059], [6.169, 8.656, 5.775], [4.841, 9.188, 7.957], [3.459, 9.133, 11.932], [6.394, 5.08, 14.528], [3.032, 5.545, 5.35], [8.821, 7.913, 5.651], [7.364, 7.682, 6.318], [7.902, 3.769, 6.503], [8.232, 7.512, 10.465], [2.78, 2.45, 10.219], [0.332, 0.782, 6.394], [10.494, 8.426, 7.683], [4.05, 2.141, 9.281], [10.331, 9.633, 8.773], [9.469, 2.91, 8.499], [8.717, 4.239, 10.49], [4.723, 3.605, 9.099], [4.398, 5.95, 10.058], [4.996, 0.906, 9.757], [10.488, 4.592, 6.795], [1.016, 7.548, 5.384], [9.41, 2.838, 10.108], [3.54, 8.05, 6.012], [9.413, 3.357, 6.939], [7.77, 4.642, 11.695], [8.575, 1.644, 10.798], [0.295, 0.471, 7.997], [0.355, 2.762, 10.833], [10.304, 8.426, 6.053], [3.75, 7.584, 12.427], [1.853, 0.997, 5.958], [0.443, 9.193, 11.648], [8.424, 5.885, 12.444], [1.678, 3.61, 10.508], [7.464, 3.474, 12.745], [1.49, 9.605, 16.01], [9.912, 2.078, 6.071], [6.963, 6.157, 6.015], [6.263, 4.869, 11.066], [1.17, 4.625, 9.328], [3.625, 4.202, 6.116], [1.872, 6.428, 7.516], [10.36, 7.714, 12.011], [7.688, 8.55, 9.355], [3.696, 9.198, 10.325], [5.549, 4.914, 9.571], [1.07, 8.029, 15.821], [3.558, 1.579, 7.885], [3.666, 2.724, 5.427], [2.3, 4.519, 11.708], [4.943, 9.78, 9.474], [4.752, 0.764, 15.076], [4.324, 0.111, 5.811], [2.386, 6.914, 6.032], [5.187, 4.408, 6.484], [7.48, 7.823, 7.918], [8.752, 7.41, 12.015], [4.714, 9.126, 6.356], [2.556, 3.998, 7.34], [1.315, 6.97, 18.2], [8.732, 0.968, 12.287], [6.508, 3.521, 14.037], [9.58, 1.826, 13.373], [6.7, 4.818, 6.861], [1.29, 4.928, 7.751], [9.768, 10.201, 12.076], [8.762, 9.743, 9.144], [6.034, 5.392, 23.477], [0.784, 8.146, 21.716], [6.113, 2.721, 18.21], [0.776, 5.418, 21.525], [7.352, 1.196, 17.536], [2.672, 2.715, 15.902], [7.083, 2.427, 15.048], [4.288, 8.147, 21.704], [4.287, 0.172, 21.52], [6.035, 0.141, 23.472], [6.273, 9.423, 14.875], [2.532, 5.393, 23.471], [9.537, 9.265, 22.014], [7.783, 1.428, 23.109], [2.529, 4.57, 19.832], [7.783, 6.677, 23.106], [2.852, 7.204, 16.775], [4.032, 2.096, 18.55], [0.706, 4.328, 17.751], [4.284, 1.43, 23.103], [4.283, 2.896, 21.714], [4.412, 0.283, 19.401], [5.879, 4.172, 19.734], [9.534, 7.83, 23.541], [6.183, 1.402, 19.725], [7.778, 0.068, 19.33], [6.032, 7.833, 23.528], [4.371, 5.717, 19.483], [4.284, 6.682, 23.098], [8.81, -0.093, 15.218], [6.032, 2.582, 23.538], [1.158, 0.206, 14.932], [0.78, 2.893, 21.713], [9.531, 5.388, 23.477], [7.79, 8.142, 21.716], [5.931, 8.05, 18.28], [9.53, 4.012, 22.006], [9.531, 2.58, 23.534], [7.88, 3.786, 18.035], [9.585, 4.181, 19.884], [7.662, 5.41, 19.336], [2.531, 4.013, 22.006], [6.162, 6.756, 19.917], [2.538, 7.832, 23.528], [2.587, 3.298, 17.723], [9.538, 0.14, 23.486], [0.702, 0.204, 19.364], [6.476, 6.046, 17.651], [2.532, 2.582, 23.534], [2.537, 9.265, 22.003], [7.79, 0.166, 21.528], [4.285, 5.417, 21.521], [3.918, 7.496, 18.714], [0.782, 1.429, 23.106], [2.539, 0.141, 23.47], [5.089, 9.975, 17.689], [0.711, 9.923, 17.451], [5.985, 9.412, 19.93], [9.769, 2.895, 18.094], [6.034, 4.014, 22.008], [7.781, 2.889, 21.714], [0.781, 6.679, 23.105], [9.62, 9.436, 19.834], [9.662, 2.067, 16.224], [7.782, 5.417, 21.525], [0.658, 5.524, 19.376], [5.166, 3.438, 16.509], [2.555, 9.963, 19.804], [0.78, 0.17, 21.525], [5.001, 7.717, 16.404], [6.041, 9.265, 22.003], [5.253, 5.561, 16.058], [1.212, 1.987, 18.558], [5.775, 0.14, 13.628], [7.737, 8.986, 18.032], [3.073, 9.309, 16.215], [8.021, 1.334, 15.949], [9.717, 8.01, 17.366], [7.983, 8.336, 13.049], [3.662, 5.19, 17.61], [4.477, 10.106, 12.654], [4.834, 9.641, 15.962], [7.946, 8.905, 14.659], [9.382, 1.368, 19.315], [4.916, 3.175, 13.739], [3.486, 6.05, 15.225], [8.575, 7.686, 15.764], [4.003, 5.597, 12.192], [4.254, 2.433, 15.234], [10.204, 1.084, 14.78], [7.253, 0.579, 12.824], [1.901, 9.42, 12.307], [9.298, 6.516, 18.947]]}, "run_times": ["melt and quench of 2 cells with the learned potential PET-MAD, 64 runs (165 atoms): 2,062 to 5,563 s each on 4 vCPUs (AMD EPYC, Intel Xeon).", "r²SCAN relaxation, 128 runs (165 atoms): 349 to 7,947 s each on 16 vCPUs (AMD EPYC, Intel Xeon).", "HSE06 single point, 4 runs (165 atoms): 695 to 924 s each on 16 vCPUs (AMD EPYC)."]}